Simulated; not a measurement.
{"formula": "Ba5Nb4O15", "space_group": "P-3m1", "property": "large polarons", "method": {"name": "r²SCAN, by Fröhlich's model and Feynman's solution of it, from the band masses, the Born charges and the vibrations at Γ", "program": "dft", "known_error": "In our tests on six simple semiconductors and halides, the electrons' coupling lay within 20% of the value that follows from measurements in five (listed by Devreese, arXiv:cond-mat/0004497) and was half of it in CuCl (whose measured phonon we took from memory), and holes, edges of d or f bands and compounds of Pb, Bi or Po weren't tested."}, "notes": ["Masses are in electron masses, at the polar phonons' energy from each band edge, and α is the Fröhlich coupling. The model leaves out short-range forces, which can trap a carrier whatever its α.", "Here k is in the reciprocal vectors of the cell that is given.", "The remaining notes are on the crystal's structure and ground state.", "In a wide-gap oxide of Ti, V, Nb, Ta, Mo or W, the gap in r²SCAN is typically 0 to 15% below the measured edge of absorption, by our tests."], "values": {"electron_frohlich_coupling": 3.64, "electron_polaron_binding_meV": 236, "electron_polaron_mass_m_e": 4.2, "hole_frohlich_coupling": null, "hole_polaron_binding_meV": null, "hole_polaron_mass_m_e": null, "mean_longitudinal_polar_phonon_meV": 63}, "structure": {"cell": {"a": 5.811, "c": 11.821}, "sites": [["Ba", "1a", 0, 0, 0], ["Ba", "2d", "1/3", "2/3", 0.2083], ["Ba", "2d", "1/3", "2/3", 0.5708], ["Nb", "2c", 0, 0, 0.317], ["Nb", "2d", "1/3", "2/3", 0.8948], ["O", "3e", 0.5, 0, 0], ["O", "6i", 0.1634, 0.8366, 0.3871], ["O", "6i", 0.1696, 0.8304, 0.8082]], "relaxed_in": "r²SCAN", "starting_structure": "a measured one from the Crystallography Open Database"}, "ground_state": {"method": "r²SCAN", "program": "dft", "energy_above_hull_meV_per_atom": 0, "magnetic_order": "none"}, "notes_on_the_results": {"notes": ["ε∞ is 4.64 and ε₀ is 73.3, and 1/ε∞ − 1/ε₀, as a mean over directions, is 0.200. The longitudinal polar modes that screen most lie between 32 and 97 meV. One mean stands for them only roughly.", "Electrons, at Γ: the conductivity mass is 1.5, and α uses ⟨√m⟩² = 1.4. Summed over the polar modes, α is 3.64, and with a mean phonon of 62 meV the length √(ħ/2mω) is 6.6 Å. The polaron is bound by 236 meV, and its mass is 4.2. With the band's anisotropy, the coupling adds to the polaron's mass, to first order, as α = 4.34 would in a round band. By direction and band, the masses run from about 0.84 to 7.9 or more, so one mass stands for them only roughly. The band is no ellipsoid, and by a rough estimate its warping could change the polaron's mass by a tenth to a fifth.", "Holes, at A: the conductivity mass is 5.9, and α uses ⟨√m⟩² = 5.0, over 3 bands. Summed over the polar modes, α is 6.87, and with a mean phonon of 62 meV the length √(ħ/2mω) is 3.5 Å. The polaron is bound by 491 meV, and its mass is 96. With the band's anisotropy, the coupling adds to the polaron's mass, to first order, as α = 7.74 would in a round band. The bands' mixing, which is left out, would make the polaron heavier. By direction and band, the masses run from about 1.0 to 25 or more, so one mass stands for them only roughly. The polaron's binding and mass are unsure, since so strongly coupled a carrier may well trap itself and hop, which a large polaron's model doesn't describe. Many carriers would lie further from the edge than the band was followed, so the conductivity mass and the polaron's mass are rough. None of these numbers for the holes counts as a value, since in some directions their band turns back short of the energy at which its mass is fitted, so that the fitted masses jump from one direction to the next, and since in r²SCAN another valley at a point near k = (0.11, 0, 0.09), or a flat stretch of the band, lies within 0.05 eV of their edge, and the model leaves that out.", "Each band within 0.12 eV of an edge is calculated out to 0.4 Å⁻¹ from it, and interpolated smoothly between the calculated directions. The conductivity mass is from the carriers' mean squared speed in those bands, by Boltzmann's weights. Their kT is set to two fifths of the phonons' energy, so that a parabolic band's current would be carried at that energy.", "For the coupling and the range of masses, a band is taken as a parabola in each direction, which understates α and the polaron's mass where it flattens further out. Where it doesn't reach the phonons' energy, the parabola is fitted where it comes nearest to that, and is rough. In the coupling, a split-off band counts by its Boltzmann factor at 300 K, or is left out if it's over 0.04 eV away and flat in some direction. A polaron's mass is the conductivity mass times the factor that Feynman's whole solution gives for the ellipsoid that best fits its band."]}, "run_times": {"this_property": ["r²SCAN DFPT Γ-point phonons, permittivity and Born charges with their ground state (24 atoms, 36 k-points, 48-point k-mesh for the field's response in a reduced basis): 6.7 min on 16 vCPUs (AMD EPYC).", "r²SCAN DFPT Γ-point phonons with their ground state (24 atoms, 144 k-points): 30 min on 16 vCPUs (AMD EPYC).", "r²SCAN single point with band energies, 2 runs (24 atoms, 36 k-points, bands at 56 k-points): 8 s each on 16 vCPUs (AMD EPYC).", "r²SCAN single point with band energies, 3 runs (24 atoms, 36 k-points): from 24 s (bands at 15 k-points) to 1.9 min (bands at 169 k-points) on 4 vCPUs (Intel Xeon), summing to 2.8 min.", "Together these used 10 vCPU-hours."]}}